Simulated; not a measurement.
{"formula": "Cr2VMoO6", "space_group": "R3", "property": "phonon spectrum", "method": {"name": "harmonic phonons by finite displacements in r²SCAN+U", "program": "Our DFT code for the forces and phonopy 4.13 for the interpolation, with our own scripts for the force constants and sums", "known_error": "In our tests of r²SCAN on magnetic insulators, mostly with a U, the highest optical frequency at Γ, without any longitudinal shift, was typically 1% from the measured one and at worst 35% (17 crystals), and the entropy, which lacks the spins' part, up to 22% too low (4)."}, "notes": ["The force constants are from frozen waves at 4 distinct wavevectors, on a superlattice that is at least 10 Å across.", "The LO–TO splitting is from Born charges and ε∞ found by perturbation theory in our DFT code with PBEsol+U, on the crystal as relaxed in PBEsol+U, with a U of 2.8 eV on Cr, 4.38 eV on Mo and 2.4 eV on V, so the longitudinal modes and the highest frequency are less sure than the rest.", "The optical frequencies at Γ are without the shift of the longitudinal modes.", "The sums over the modes are given whether or not the crystal survives to each temperature, and leave out anharmonicity, thermal expansion and the spins' part.", "The forces are those of its calculated ferrimagnetic order at 0 K.", "An instability between the calculated wavevectors could be missed, as could a weak one to a uniform strain.", "The Debye temperature is that of a Debye spectrum with the same mean frequency, and can lie far from the usual one, which rests on the sound waves.", "The dispersion's lines are in the reciprocal axes of the conventional cell, and run from Γ up to the wave that doubles the primitive cell. A point with * is interpolated, which is least sure for the lowest branches, and can make a real mode imaginary. At ζ = 0 the longitudinal modes have their shift for that direction.", "Wavevectors q are in the reciprocal axes of the conventional cell.", "The remaining notes are on the crystal's structure and ground state.", "In r²SCAN+U, our DFT code puts Mo₂O₃, of which our lists have no measured sample, 0.2 eV per Mo below a mixture of Mo and MoO₂, with the metal at its fitted energy. VASP, whose U acts on other orbitals, puts it 0.1 eV above. So the energy of a reaction in which trivalent Mo changes its valence is unsure by a few tenths of an eV per Mo, which can bear on the energy above the hull.", "The gap in r²SCAN+U may be too narrow, but a U on Mo or W can also open a gap in a crystal that is really a metal.", "r²SCAN+U can choose the wrong magnetic order, or give one to a crystal that really has none."], "values": {"has_imaginary_modes": false, "highest_frequency_cm-1": 685, "optical_frequencies_at_gamma_cm-1": [219, 235, 235, 265, 274, 274, 326, 326, 343, 343, 376, 392, 398, 398, 431, 464, 464, 496, 496, 506, 510, 556, 556, 593, 593, 602, 665], "highest_longitudinal_frequency_at_gamma_cm-1": 677, "frequencies_at_zone_boundary_cm-1": {"q = (0, 1/2, 1)": [125, 149, 170, 200, 207, 217, 226, 230, 266, 296, 347, 352, 361, 367, 392, 395, 411, 422, 457, 490, 498, 512, 525, 528, 535, 555, 615, 630, 639, 666], "q = (0, 0, 3/2)": [135, 135, 175, 175, 191, 223, 265, 281, 281, 301, 312, 312, 374, 374, 390, 390, 398, 409, 461, 461, 505, 505, 546, 546, 559, 577, 602, 602, 674, 685], "q = (1/2, 0, 1/2)": [136, 149, 158, 176, 200, 219, 263, 283, 292, 298, 320, 329, 360, 364, 386, 387, 406, 416, 452, 459, 494, 514, 529, 537, 548, 573, 622, 626, 660, 663]}, "dispersion_cm-1": {"(ζ, 0, 0)": {"ζ = 0": [0, 0, 0, 219, 235, 236, 265, 274, 277, 326, 326, 343, 347, 376, 392, 398, 400, 431, 464, 467, 496, 506, 510, 543, 556, 584, 593, 602, 665, 677], "ζ = 3/4*": [120, 127, 172, 203, 208, 214, 236, 267, 274, 308, 322, 336, 362, 376, 381, 391, 404, 422, 454, 480, 496, 506, 529, 537, 557, 575, 600, 616, 667, 672], "ζ = 3/2": [125, 149, 170, 200, 207, 217, 226, 230, 266, 296, 347, 352, 361, 367, 392, 395, 411, 422, 457, 490, 498, 512, 525, 528, 535, 555, 615, 630, 639, 666]}, "(ζ, ζ, 0)": {"ζ = 0": [0, 0, 0, 219, 235, 236, 265, 274, 277, 326, 326, 343, 347, 376, 392, 398, 400, 431, 464, 467, 496, 506, 510, 543, 556, 584, 593, 602, 665, 677], "ζ = 1/3*": [141, 152, 167, 183, 194, 219, 231, 258, 291, 318, 323, 336, 359, 370, 378, 395, 411, 424, 450, 481, 497, 504, 525, 533, 545, 556, 621, 632, 650, 662], "ζ = 1/2": [125, 149, 170, 200, 207, 217, 226, 230, 266, 296, 347, 352, 361, 367, 392, 395, 411, 422, 457, 490, 498, 512, 525, 528, 535, 555, 615, 630, 639, 666]}, "(0, 0, ζ)": {"ζ = 0": [0, 0, 0, 219, 235, 235, 266, 274, 274, 326, 326, 343, 343, 392, 398, 398, 402, 431, 464, 464, 496, 496, 506, 556, 556, 593, 593, 599, 664, 670], "ζ = 3/4*": [79, 82, 132, 217, 218, 218, 258, 262, 272, 321, 329, 352, 353, 362, 393, 396, 397, 427, 461, 463, 499, 502, 530, 550, 551, 591, 593, 604, 669, 679], "ζ = 3/2": [135, 135, 175, 175, 191, 223, 265, 281, 281, 301, 312, 312, 374, 374, 390, 390, 398, 409, 461, 461, 505, 505, 546, 546, 559, 577, 602, 602, 674, 685]}}, "density_of_states": {"bin_width_cm-1": 40, "percent_of_modes": [0, 1, 2, 5, 6, 9, 6, 5, 8, 12, 7, 6, 8, 10, 3, 6, 7, 0]}, "mean_frequency_cm-1": 393, "mean_frequency_by_element_cm-1": {"Cr": 300, "V": 294, "Mo": 227, "O": 468}, "debye_temperature_of_the_mean_frequency_K": 754, "widest_gap_cm-1": 17, "branch_groups": [{"branches": 18, "range_cm-1": [0, 431], "kinetic_energy_percent": {"O": 40, "Cr": 30, "Mo": 15, "V": 15}}, {"branches": 12, "range_cm-1": [448, 685], "kinetic_energy_percent": {"O": 91}}], "zero_point_energy_meV_per_atom": 73.1, "vibrational_free_energy_meV_per_atom": {"50 K": 73, "100 K": 72, "200 K": 67, "298 K": 54, "600 K": -18, "1000 K": -170}, "vibrational_entropy_J_per_K_mol_atoms": {"50 K": 0.4, "100 K": 2.4, "200 K": 8.8, "298 K": 15.3, "600 K": 30.0, "1000 K": 42.1}, "isochoric_heat_capacity_J_per_K_mol_atoms": {"50 K": 1.2, "100 K": 5.3, "200 K": 13.7, "298 K": 18.3, "600 K": 23.0, "1000 K": 24.2}, "isochoric_specific_heat_at_298_K_J_per_g_K": 0.529, "mean_on_site_force_constant_N_per_m": {"Cr": 317, "V": 299, "Mo": 367, "O": 223}, "rms_displacement_along_one_axis_at_298_K_Å": {"Cr": 0.056, "V": 0.057, "Mo": 0.054, "O": 0.067}, "rms_displacement_along_one_axis_at_0_K_Å": {"Cr": 0.036, "V": 0.037, "Mo": 0.031, "O": 0.051}, "rms_displacement_by_axis_at_298_K_Å": {"Cr": {"c": 0.057, "perpendicular to c": 0.055}, "V": {"c": 0.058, "perpendicular to c": 0.057}, "Mo": {"c": 0.056, "perpendicular to c": 0.054}, "O": {"c": 0.07, "perpendicular to c": 0.066}}}, "structure": {"cell": {"a": 5.077, "c": 13.95}, "sites": [["Cr", "3a", 0, 0, 0], ["Cr", "3a", 0, 0, 0.4994], ["V", "3a", 0, 0, 0.697], ["Mo", "3a", 0, 0, 0.1957], ["O", "9b", 0.0118, 0.3196, 0.0939], ["O", "9b", 0.0214, 0.7128, 0.598]], "relaxed_in": "r²SCAN+U (U = 1 eV on Cr, 1 eV on V and 2.7 eV on Mo)", "starting_structure": "a calculated one from the Alexandria database"}, "ground_state": {"method": "r²SCAN+U", "program": "our DFT code", "energy_above_hull_meV_per_atom": 22, "magnetic_order": "ferrimagnetic"}, "notes_on_the_results": {"notes": ["The zone's boundary is listed only where a wave doubles the cell. The softest mode there has 38% of its kinetic energy on Mo, 25% on Cr, 24% on O and 14% on V. Mo moves furthest."]}, "run_times": {"this_property": ["Our DFT code, r²SCAN+U single point (10 atoms, 6×6×6 k-mesh, spin-polarised): 52 s on 4 vCPUs (Intel Xeon).", "Our DFT code, r²SCAN+U single point, 92 runs (spin-polarised): from 13 s (10 atoms, 6×6×6 k-mesh) to 2.0 min (20 atoms, 108 k-points) on 16 vCPUs, summing to 88 min.", "Our DFT code, PBEsol+U single point, 5 runs (10 atoms, spin-polarised): from 10 s (98 k-points) to 55 s (432 k-points) on 4 vCPUs (Intel Xeon), summing to 1.8 min.", "Our DFT code, PBEsol+U search for the lowest filling of the orbitals, 2 runs (10 atoms, 3×3×3 k-mesh, spin-polarised, light settings): 9 to 39 s each on 4 vCPUs (Intel Xeon).", "Our DFT code, PBEsol+U relaxation (10 atoms, 98 k-points, spin-polarised, 6 steps): 40 s on 4 vCPUs (Intel Xeon).", "Our DFT code, PBEsol+U single point with band energies (10 atoms, 432 k-points, bands at 94 k-points, spin-polarised): 15 s on 16 vCPUs (Intel Xeon).", "Our DFT code, PBEsol+U single point with band energies, 2 runs (10 atoms, 432 k-points, spin-polarised): 49 s (bands at 45 k-points) and 56 s (bands at 53 k-points) on 4 vCPUs (Intel Xeon).", "Our DFT code, PBEsol+U DFPT permittivity and Born charges with their ground state (10 atoms, 6×6×6 k-mesh, further k-points of its own for the field's response, spin-polarised): 47 s on 16 vCPUs (Intel Xeon).", "phonopy, phonon spectrum and thermal properties from given force constants (10 atoms): 4 s on 4 vCPUs (AMD EPYC).", "phonopy, phonon density of states from given force constants (10 atoms): 2 s on 4 vCPUs (AMD EPYC).", "phonopy, phonon dispersion from given force constants (10 atoms): 2 s on 4 vCPUs (AMD EPYC).", "Together these used 24 vCPU-hours."]}}